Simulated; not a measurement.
{"formula": "NaMg2CoH8", "space_group": "P-3m1", "property": "spin–orbit splittings at the band edges", "method": {"name": "r²SCAN with spin–orbit coupling", "program": "dft", "known_error": "In our tests on 11 semiconductors with no atom heavier than tellurium, r²SCAN's split-off energies were typically 5% under the measured ones (in Carrier and Wei, arXiv:cond-mat/0403409), while its gaps are usually too narrow, and its spin splittings have had only one test against measurement (Sakano et al., arXiv:1205.3005)."}, "notes": ["The bands, and so the gap, were made self-consistent with spin–orbit coupling, with no atom moved.", "The crystal has an inversion, which with time reversal keeps every level twofold, so no band's spins are split.", "The remaining notes are on the crystal's structure and ground state.", "The gap in r²SCAN is typically 20 to 30% too narrow, by our tests."], "structure": {"cell": {"a": 4.336, "c": 7.314}, "sites": [["Na", "1a", 0, 0, 0], ["Mg", "2d", "1/3", "2/3", 0.3585], ["Co", "1b", 0, 0, 0.5], ["H", "2d", "1/3", "2/3", 0.1129], ["H", "6i", 0.1606, 0.8394, 0.623]], "relaxed_in": "r²SCAN", "starting_structure": "a calculated one from the Alexandria database"}, "values": {"r²SCAN_gap_without_the_coupling_eV": 2.07, "r²SCAN_gap_with_the_coupling_eV": 2.08, "valence_top_at": "Γ", "conduction_bottom_at": "M", "valence_spin_splitting_meV": 0, "valence_spin_splitting_coefficient_α_eV_Å": 0, "conduction_spin_splitting_meV": 0, "conduction_spin_splitting_coefficient_α_eV_Å": 0}, "ground_state": {"method": "r²SCAN", "program": "dft", "energy_above_hull_meV_per_atom": 32, "magnetic_order": "none"}, "notes_on_the_results": {"notes": ["Without the coupling, neither edge is a threefold level that lies clear of the other bands, so no split-off energy is given."]}, "run_times": {"this_property": ["r²SCAN+SOC single point with band energies (12 atoms, 108 k-points, with a search for the band edges over many further k-points): 3 s on 16 vCPUs (AMD EPYC)."]}}